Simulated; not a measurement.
{"formula": "Cs2LiScCl6", "space_group": "R-3m", "property": "Seebeck coefficient against doping and temperature", "of": {"carriers": "electrons"}, "method": {"name": "Boltzmann equation at a constant relaxation time, on r²SCAN's bands with spin–orbit coupling and without rVV10", "program": "The DFT code and BoltzTraP2 26.3.1", "known_error": "In our only tests with gaps over 1 eV in r²SCAN, on three oxides and TiCoSb, whose gaps reach 2.2 eV, it fell short of all 14 measured coefficients, typically by a third. Our checks add no k-points between the lines that a note describes, so a value can occasionally be off by several times what they show, above all where many bands cross near an edge, as in a supercell."}, "notes": ["Each mass is that of one parabolic band with as many electrons and the same conductivity or Seebeck coefficient.", "While one sign of carrier conducts, the coefficient depends on how the relaxation time changes with energy, and not on its length. The second set of values has scattering in proportion to the density of states, which in doped crystals missed measurements by more, nearly always falling short, and sometimes had the wrong sign.", "Doping only moves the Fermi level in the static crystal's bands, which is crude at 10²¹ per cm³. Phonon drag and polarons are left out, and whether the crystal can be so doped or so heated isn't calculated.", "The remaining notes are on the crystal's structure and ground state.", "The gap of a halide in r²SCAN+rVV10 is typically 25 to 35% too narrow, by our tests."], "caution": "Some of these results are doubtful; see the notes after them.", "values": {"net_doping_per_cm3": [1e+18, 1e+19, 1e+20, 1e+21], "seebeck_coefficient_microvolt_per_K": {"300 K": [-755, -557, -359, -164], "600 K": [-795, -596, -397, -196], "900 K": [-813, -615, -416, -214]}, "seebeck_coefficient_with_scattering_by_density_of_states_microvolt_per_K": {"300 K": [-685, -487, -294, -134], "600 K": [-774, -576, -378, -183], "900 K": [-804, -605, -407, -208]}, "seebeck_coefficient_by_axis_microvolt_per_K": {"a": {"300 K": [-757, -559, -361, -165], "600 K": [-794, -596, -397, -194], "900 K": [-812, -614, -415, -213]}, "c": {"300 K": [-664, -466, -272, -132], "600 K": [-827, -629, -433, -251], "900 K": [-856, -657, -459, -261]}}, "conductivity_over_relaxation_time_1e18_per_ohm_m_s": {"300 K": [0.0034, 0.034, 0.34, 3.0], "600 K": [0.0022, 0.022, 0.22, 2.0], "900 K": [0.0016, 0.016, 0.16, 1.5]}, "conductivity_over_relaxation_time_by_axis_1e18_per_ohm_m_s": {"a": {"300 K": [0.005, 0.05, 0.5, 4.5], "600 K": [0.0033, 0.033, 0.32, 3.0], "900 K": [0.0023, 0.023, 0.23, 2.1]}, "c": {"300 K": [0.00024, 0.0024, 0.022, 0.11], "600 K": [0.00013, 0.0013, 0.013, 0.12], "900 K": [0.00011, 0.0011, 0.011, 0.11]}}, "fermi_level_above_the_conduction_band_bottom_eV": {"300 K": [-0.16, -0.1, -0.04, 0.02], "600 K": [-0.39, -0.27, -0.15, -0.02], "900 K": [-0.62, -0.45, -0.27, -0.08]}, "conductivity_mass_in_electron_masses": {"300 K": [8.2, 8.2, 8.3, 9.3], "600 K": [13, 13, 13, 14], "900 K": [18, 18, 18, 19]}, "seebeck_mass_in_electron_masses": {"300 K": [7.6, 7.6, 7.6, 7.0], "600 K": [5.2, 5.1, 5.1, 4.6], "900 K": [4.0, 4.0, 3.9, 3.6]}, "highest_power_factor_over_relaxation_time_1e10_W_per_m_K2_s": {"300 K": 8.3, "600 K": 7.8, "900 K": 6.7}, "doping_at_that_power_factor_per_cm3": {"300 K": 8e+20, "600 K": 1e+21, "900 K": 1e+21}, "seebeck_coefficient_at_that_power_factor_microvolt_per_K": {"300 K": -187, "600 K": -199, "900 K": -214}, "gap_of_these_bands_eV": 4.27}, "structure": {"cell": {"a": 7.224, "c": 35.647}, "sites": [["Cs", "6c", 0, 0, 0.1261], ["Cs", "6c", 0, 0, 0.2893], ["Li", "6c", 0, 0, 0.4109], ["Sc", "3a", 0, 0, 0], ["Sc", "3b", 0, 0, 0.5], ["Cl", "18h", 0.1588, 0.8412, 0.4583], ["Cl", "18h", 0.1627, 0.8373, 0.0401]], "relaxed_in": "r²SCAN+rVV10", "starting_structure": "a measured one from the Crystallography Open Database"}, "ground_state": {"method": "r²SCAN+rVV10", "program": "dft", "energy_above_hull_meV_per_atom": 0, "magnetic_order": "none"}, "notes_on_the_results": {"notes": ["The electrons are so heavy that they may hop rather than move in bands, which the calculation assumes.", "The bands have a gap of 4.27 eV, against a gap of 4.28 eV without spin–orbit coupling.", "Within 0.3 eV of their bottom, the conduction bands have minima at Γ (one valley), at Γ (one valley, 0.05 eV higher), at the zone-boundary point k = (0, 0, 1.5) (one valley, 0.06 eV higher), at the zone-boundary point k = (0, 0, 1.5) (one valley, 0.18 eV higher) and further off at other points. Here k is in the reciprocal axes of the conventional cell. Valleys with a barrier of under 15 meV between them count as one. Where two bands cross, the interpolation can make the crossing look like a valley.", "The sums count the calculated bands' states within 1.2 eV of the band edges, with BoltzTraP2's limit on the Fermi function's argument (fd._FD_XMAX) set to 60. For the second set, our script finds the mean squared velocity at each energy in bins of 0.005 meV, on up to eight randomly shifted k-meshes.", "BoltzTraP2 interpolated the bands from 72 k-points that symmetry leaves distinct, and misses further points near the edges by about 2 meV. The crystal's lattice planes lie up to 11.9 Å apart, so each k-point near a band edge was put on a line of 12 across the zone, at right angles to those planes. As a check, the sums were repeated with lines of half as many, and with a Fourier series that is smoother from one line to the next, each time with other random shifts. That changes the given tables of Seebeck coefficients and conductivities by 3% or less, with a coefficient's size taken as at least 86 μV/K and at most 500.", "The values without an axis are for grains of all orientations side by side. It can conduct under 5% as well along c as it does at best, so the coefficient there is of little use.", "The highest power factor is sought among the dopings of 10¹⁷ to 10²¹ per cm³ that give the coefficient the carriers' own sign, and leave the Fermi level within 0.5 eV of the gap. At 900 K it is still rising at one of those limits."]}, "run_times": {"this_property": ["r²SCAN single point, 2 runs (20 atoms): 8 s (25 k-points) and 22 s (108 k-points) on 4 vCPUs (AMD EPYC).", "r²SCAN single point with band energies (20 atoms, 25 k-points, bands at 26 k-points): 11 s on 16 vCPUs (AMD EPYC).", "r²SCAN single point with band energies (20 atoms, 25 k-points, bands at 3 k-points): 10 s on 4 vCPUs (AMD EPYC).", "r²SCAN+SOC single point with band energies, 2 runs (20 atoms, 25 k-points): 17 s (bands at 16 k-points) and 25 s (bands at 23 k-points) on 16 vCPUs (AMD EPYC).", "r²SCAN+SOC single point with band energies (20 atoms, 25 k-points, bands at 59 k-points): 95 s on 16 vCPUs (Intel Xeon).", "BoltzTraP2, band interpolation and Boltzmann transport, 3 runs (20 atoms, 24 bands): from 15 s to 18 s (both of those: 72 irreducible k-points) on 4 vCPUs (AMD EPYC), summing to 48 s.", "BoltzTraP2, band interpolation and search for valleys (20 atoms, 24 bands, 19 irreducible k-points): 3 s on 4 vCPUs (AMD EPYC).", "Together these used 46 vCPU-minutes."]}}